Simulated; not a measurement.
{"material": "amorphous SiO₂/largely crystalline HfO₂ with an oxide layer of 50% Mg and 50% W", "family": "dipole layers between amorphous silica and largely crystalline hafnia", "design": {"dopant": "Mg", "codopant": "W", "share": 50}, "added_cations_1e14_per_cm2": {"Mg": 3.63, "W": 3.63}, "method": "Learned potentials made this structure. NEP89 quenched the two films, and PET-MAD relaxed them, and then, with every mass set to 25 u, melted the middle of the stack at 5000 K, held it at 3200 K for 4.5 ps, cooled it to 1400 K in 9 ps and then to 100 K, and relaxed it. r²SCAN at 500 eV (PAW, Γ point, dipole correction) then relaxed it for up to 12 steps, towards 0.12 eV/Å. Atoms tagged 0 stayed where the potentials put them, and those tagged 2 moved as one body. The undoped stacks' and crystalline oxides' values were calculated beforehand in the DFT code, with the same PAW files. A threshold shift is the vacuum step of a blank, which is the same stack with a layer of HfO₂, less this stack's.", "check_against_measurements": "This method missed its check: for six elements, differences between mean shifts were 0.32 V off, where 0.25 was allowed and predicting no change gives 0.44. That supports a large change's direction, and not its size. The other quantities are unchecked. No measured shift was compared for W.", "limits": "There is no silicon channel, gate metal or fixed charge, and the layer was put at the interface by hand. The potentials have no explicit long-range electrostatics. PET-MAD's energies favour large dipoles more than r²SCAN's do, so it probably exaggerates differences between layers. The slab's free faces can set its gap. The melt's height is fixed by an assumed volume for each oxide, which the added thickness mostly repeats.", "note": "This is one small glass. Its step scatters from glass to glass by 0.6 to 1.2 V, depending on the layer, so only the mean of many is a prediction. A state's shares are as the DFT code divides it among the atoms, and another division would give other shares.", "zero_of_the_shifts": "The blank only adds HfO₂ to HfO₂, which should shift nothing, yet its vacuum step lies 0.26 ± 0.05 V from that of the stack with no layer, for an unknown cause. So the zero of these shifts is unsure by about that much, and those from the blank were mostly more negative than the measured ones. This layer's mean shift is negative from the blank and positive from the stack with no layer, so the calculation doesn't show which way it moves a threshold.", "threshold_shift_of_all_cells_V": {"mean": -0.218, "standard_error": 0.084, "cells": 128, "mean_from_the_stack_with_no_layer": 0.047}, "r2SCAN": {"vacuum_step_hafnia_less_silica_eV": -1.035, "slab_gap_eV": 3.175, "highest_filled_state_shares": {"O": 0.96, "Si": 0.0, "Hf": 0.04, "W": 0.0, "Mg": 0.0}, "lowest_empty_state_shares": {"O": 0.39, "Si": 0.02, "Hf": 0.05, "W": 0.54, "Mg": 0.0}, "threshold_shift_V": -0.823, "largest_force_left_eV_per_angstrom": 0.305, "dopants": {"Mg": {"effective_coordination_number": 3.82, "oxygen_bond_angstrom": 1.981, "share_of_its_oxygens_on_Si": 0.21, "share_of_its_oxygens_on_Hf": 0.57}, "W": {"effective_coordination_number": 4.47, "oxygen_bond_angstrom": 1.825, "share_of_its_oxygens_on_Si": 0.26, "share_of_its_oxygens_on_Hf": 0.53}}, "Si_O_Si_bridges": 42, "oxygens_on_one_Si": 12, "O_O_bonds": 0}, "structure_from_the_learned_potentials": {"cell_angstrom": [10.5, 10.5, 29.0], "elements": "O O Si O Si O O O O O Si Si O O O O O O O Si O O Si O O O O O Si O O O O Si O Si O Si O O Si O O O Si O O O Si O Si Si Si Si Si O O O O O O O O O Si Si Si Si O Si O Si Hf O O O Hf Hf O O O O O O Hf Hf O O O O O O O O O O O O O O O Hf Hf O O Hf Hf O O Hf Hf O O O Hf O O Hf Hf Hf O Hf O O O O O Hf O O Hf Hf O Hf O O O O Hf Hf O O Hf Hf W O O W O Mg O O O O O Mg O O Mg W O Mg O O O W O O", "tags": "000100110111100000111011001101010000010101100100101111111100111110000000112212212121222121111221222222112111122221221122112121122211211112121112111111111111111111111111", "positions_angstrom": [[3.497, 2.172, 6.132], [4.709, 10.22, 8.459], [0.591, 2.062, 8.494], [7.53, 2.658, 9.377], [2.102, 1.363, 6.142], [1.678, 7.81, 5.034], [0.775, 2.096, 10.104], [2.756, 3.418, 11.327], [9.574, 1.588, 8.15], [8.722, 0.491, 10.385], [6.627, 3.985, 9.612], [10.17, 7.236, 11.768], [4.67, 5.006, 12.388], [1.025, 2.388, 5.477], [9.637, 4.157, 6.225], [4.038, 8.484, 5.686], [7.383, 0.137, 8.101], [5.687, 0.768, 6.292], [5.228, 7.284, 10.266], [3.989, 4.412, 11.064], [10.09, 6.406, 10.359], [10.448, 8.305, 8.767], [4.61, 1.003, 9.541], [5.246, 3.634, 10.368], [1.365, 6.654, 7.415], [8.922, 6.267, 7.846], [7.862, 7.608, 9.762], [2.404, 7.84, 9.678], [2.509, 8.99, 5.792], [7.097, 5.222, 10.734], [2.26, 10.498, 5.267], [3.086, 1.085, 10.08], [4.19, 7.248, 8.063], [8.236, 1.189, 8.969], [9.948, 6.637, 5.5], [6.011, 10.142, 7.434], [7.526, 5.428, 5.805], [3.799, 6.992, 9.572], [5.747, 3.474, 6.207], [6.638, 7.443, 12.203], [4.978, 2.168, 6.747], [1.77, 5.892, 14.659], [9.075, 6.558, 12.721], [4.911, 2.234, 8.39], [9.001, 5.64, 6.354], [3.535, 7.658, 13.744], [5.216, 6.1, 6.167], [1.629, 1.094, 7.691], [0.945, 0.531, 13.584], [0.963, 3.523, 7.854], [0.868, 5.13, 15.813], [9.327, 7.155, 9.131], [6.597, 8.843, 13.047], [2.118, 1.964, 11.019], [6.733, 6.885, 10.679], [3.414, 5.5, 10.018], [0.882, 6.178, 17.062], [1.817, 1.33, 12.467], [6.573, 4.87, 8.26], [2.074, 9.091, 7.345], [7.717, 9.897, 12.552], [5.489, 0.966, 10.897], [9.963, 0.537, 12.891], [5.266, 9.73, 12.888], [9.101, 10.222, 11.772], [6.244, 4.941, 6.653], [4.938, 7.596, 6.695], [1.471, 7.997, 8.34], [6.199, 8.6, 6.967], [1.042, 6.544, 5.816], [1.518, 5.007, 5.532], [0.704, 3.779, 6.252], [8.088, 6.189, 18.632], [2.62, 2.901, 18.982], [6.322, 6.476, 22.15], [9.822, 3.953, 21.96], [5.639, 1.636, 16.797], [8.072, 5.36, 22.443], [8.068, 9.24, 23.896], [4.283, 8.407, 18.937], [6.322, 3.951, 21.959], [7.838, 5.274, 20.33], [2.822, 6.475, 22.152], [9.662, 7.463, 18.839], [4.571, 5.361, 22.442], [1.07, 0.113, 22.428], [8.075, 6.801, 23.963], [4.981, 7.204, 16.533], [9.821, 1.232, 22.142], [4.604, 0.04, 20.311], [8.612, 8.809, 16.593], [4.572, 4.769, 20.369], [8.259, 2.652, 19.818], [4.569, 9.24, 23.9], [4.572, 6.8, 23.966], [8.247, 1.768, 17.179], [6.319, 9.204, 21.947], [4.57, 3.987, 23.912], [9.822, 6.478, 22.14], [4.57, 1.545, 23.957], [9.822, 9.207, 21.945], [6.322, 7.95, 23.533], [3.192, 7.321, 17.562], [2.094, 8.26, 16.03], [2.822, 9.201, 21.946], [10.004, 9.19, 19.83], [8.692, 6.444, 14.644], [10.281, 9.97, 18.026], [10.318, 7.711, 14.985], [1.07, 5.361, 22.441], [9.822, 7.948, 23.528], [1.072, 3.987, 23.913], [1.071, 1.544, 23.959], [5.698, 2.309, 18.687], [2.822, 7.95, 23.533], [2.821, 1.228, 22.141], [8.115, 10.027, 19.929], [6.67, 8.352, 16.577], [9.822, 2.694, 23.54], [6.321, 2.693, 23.539], [2.702, 0.294, 17.927], [0.129, 8.161, 17.001], [8.07, 3.986, 23.915], [3.181, 5.483, 18.332], [2.82, 3.951, 21.957], [3.775, 2.088, 16.237], [9.162, 4.519, 17.862], [4.57, 0.112, 22.427], [1.067, 6.8, 23.963], [6.321, 1.228, 22.144], [6.001, 5.089, 16.187], [1.897, 1.746, 16.881], [8.071, 1.545, 23.961], [2.817, 9.782, 19.567], [1.702, 8.255, 18.683], [0.316, 2.193, 18.235], [1.044, 10.374, 20.369], [1.07, 9.239, 23.899], [6.337, 3.772, 19.832], [8.071, 0.114, 22.427], [6.336, 10.158, 17.634], [1.634, 3.707, 16.028], [6.107, 9.376, 19.657], [2.821, 2.694, 23.537], [2.797, 4.434, 19.761], [6.841, 5.458, 14.255], [1.235, 5.114, 20.267], [1.831, 7.722, 14.134], [9.855, 8.813, 11.484], [3.37, 3.425, 14.806], [6.368, 4.975, 18.239], [9.861, 4.968, 15.202], [6.856, 7.787, 18.684], [1.123, 7.16, 12.468], [6.023, 0.815, 14.788], [4.877, 6.274, 13.819], [1.489, 9.498, 13.664], [4.21, 2.154, 13.365], [6.573, 4.338, 12.651], [5.624, 1.173, 13.026], [7.647, 6.448, 16.517], [8.42, 10.409, 17.661], [1.126, 1.102, 15.1], [4.315, 5.013, 15.224], [6.394, 3.217, 16.03], [9.162, 2.808, 18.302], [6.869, 8.254, 14.535], [6.872, 2.42, 12.714]]}, "structure_after_r2SCAN": {"cell_angstrom": [10.5, 10.5, 29.0], "elements": "O O Si O Si O O O O O Si Si O O O O O O O Si O O Si O O O O O Si O O O O Si O Si O Si O O Si O O O Si O O O Si O Si Si Si Si Si O O O O O O O O O Si Si Si Si O Si O Si Hf O O O Hf Hf O O O O O O Hf Hf O O O O O O O O O O O O O O O Hf Hf O O Hf Hf O O Hf Hf O O O Hf O O Hf Hf Hf O Hf O O O O O Hf O O Hf Hf O Hf O O O O Hf Hf O O Hf Hf W O O W O Mg O O O O O Mg O O Mg W O Mg O O O W O O", "tags": "000100110111100000111011001101010000010101100100101111111100111110000000112212212121222121111221222222112111122221221122112121122211211112121112111111111111111111111111", "positions_angstrom": [[3.497, 2.172, 6.132], [4.709, 10.22, 8.459], [0.591, 2.062, 8.494], [7.558, 2.667, 9.361], [2.102, 1.363, 6.142], [1.678, 7.81, 5.034], [0.828, 2.086, 10.096], [2.772, 3.467, 11.337], [9.574, 1.588, 8.15], [8.72, 0.45, 10.368], [6.641, 3.98, 9.598], [10.156, 7.142, 11.7], [4.742, 5.03, 12.355], [1.025, 2.388, 5.477], [9.637, 4.157, 6.225], [4.038, 8.484, 5.686], [7.383, 0.137, 8.101], [5.687, 0.768, 6.292], [5.235, 7.308, 10.28], [4.026, 4.44, 11.059], [10.036, 6.34, 10.29], [10.448, 8.305, 8.767], [4.641, 1.004, 9.508], [5.264, 3.622, 10.359], [1.365, 6.654, 7.415], [8.922, 6.267, 7.846], [7.84, 7.631, 9.67], [2.411, 7.854, 9.673], [2.509, 8.99, 5.792], [7.125, 5.226, 10.678], [2.26, 10.498, 5.267], [3.176, 1.101, 10.182], [4.19, 7.248, 8.063], [8.236, 1.189, 8.969], [9.948, 6.637, 5.5], [6.011, 10.142, 7.434], [7.526, 5.428, 5.805], [3.808, 7.012, 9.578], [5.747, 3.474, 6.207], [6.818, 7.432, 12.123], [4.978, 2.168, 6.747], [1.99, 5.732, 14.363], [9.129, 6.433, 12.685], [4.911, 2.234, 8.39], [9.001, 5.64, 6.354], [3.672, 7.554, 13.446], [5.216, 6.1, 6.167], [1.629, 1.094, 7.691], [0.984, 0.407, 13.478], [0.963, 3.523, 7.854], [1.072, 4.947, 15.491], [9.316, 7.168, 9.104], [6.504, 8.804, 12.936], [2.154, 2.004, 11.039], [6.753, 6.886, 10.614], [3.445, 5.505, 9.992], [1.185, 5.948, 16.791], [1.81, 1.422, 12.508], [6.573, 4.87, 8.26], [2.074, 9.091, 7.345], [7.688, 9.897, 12.574], [5.689, 0.943, 10.723], [9.998, 0.417, 12.82], [5.23, 9.686, 12.533], [9.065, 10.144, 11.736], [6.244, 4.941, 6.653], [4.938, 7.596, 6.695], [1.471, 7.997, 8.34], [6.199, 8.6, 6.967], [1.042, 6.544, 5.816], [1.518, 5.007, 5.532], [0.704, 3.779, 6.252], [8.191, 5.85, 18.44], [2.742, 2.59, 18.579], [6.391, 6.055, 21.86], [9.891, 3.532, 21.67], [5.739, 1.291, 16.467], [8.14, 4.94, 22.152], [8.136, 8.819, 23.606], [4.4, 8.159, 18.48], [6.391, 3.531, 21.668], [7.944, 4.838, 20.072], [2.89, 6.054, 21.862], [9.744, 7.182, 18.556], [4.64, 4.941, 22.152], [1.139, -0.308, 22.138], [8.143, 6.38, 23.672], [5.008, 6.794, 16.161], [9.89, 0.812, 21.852], [4.67, -0.328, 20.036], [8.685, 8.244, 16.016], [4.656, 4.327, 20.108], [8.318, 2.239, 19.468], [4.638, 8.82, 23.61], [4.64, 6.379, 23.675], [8.449, 1.471, 16.738], [6.387, 8.783, 21.657], [4.638, 3.566, 23.621], [9.89, 6.057, 21.85], [4.638, 1.124, 23.667], [9.89, 8.786, 21.655], [6.391, 7.53, 23.243], [3.273, 6.982, 17.259], [2.287, 8.099, 15.768], [2.89, 8.781, 21.656], [9.959, 8.959, 19.519], [8.809, 6.411, 14.614], [10.218, 9.647, 17.645], [10.602, 7.536, 14.732], [1.139, 4.94, 22.151], [9.89, 7.528, 23.237], [1.141, 3.566, 23.623], [1.14, 1.124, 23.669], [5.809, 1.897, 18.39], [2.89, 7.529, 23.243], [2.889, 0.807, 21.851], [8.147, 9.787, 19.859], [6.636, 7.932, 16.448], [9.89, 2.273, 23.25], [6.39, 2.273, 23.249], [2.744, 0.017, 17.706], [0.346, 7.881, 16.761], [8.139, 3.566, 23.625], [3.309, 5.195, 18.152], [2.888, 3.53, 21.667], [3.88, 1.768, 15.93], [9.267, 4.204, 17.612], [4.638, -0.309, 22.136], [1.135, 6.379, 23.672], [6.39, 0.807, 21.854], [6.139, 4.684, 15.976], [2.039, 1.529, 16.694], [8.14, 1.124, 23.671], [2.894, 9.429, 19.282], [1.802, 7.948, 18.368], [0.405, 1.871, 18.002], [1.081, 9.992, 20.05], [1.138, 8.819, 23.609], [6.437, 3.355, 19.555], [8.14, -0.306, 22.137], [6.589, 9.838, 17.282], [1.737, 3.475, 15.696], [6.253, 9.159, 19.368], [2.89, 2.273, 23.246], [2.887, 4.063, 19.493], [6.953, 5.356, 14.16], [1.307, 4.708, 19.976], [1.967, 7.622, 13.862], [9.762, 8.711, 11.456], [3.408, 3.113, 14.499], [6.444, 4.626, 18.034], [10.005, 4.914, 15.029], [6.956, 7.477, 18.548], [1.175, 7.083, 12.245], [6.15, 0.604, 14.503], [4.846, 6.124, 13.948], [1.642, 9.416, 13.404], [4.359, 2.041, 13.074], [6.646, 4.315, 12.553], [5.789, 1.09, 12.759], [7.68, 6.106, 16.415], [8.625, 10.088, 16.655], [1.073, 0.829, 15.039], [4.44, 4.572, 15.079], [6.596, 2.853, 15.786], [9.25, 2.468, 17.98], [6.547, 8.238, 14.443], [7.014, 2.386, 12.555]]}, "run_times": ["melt and quench of 2 cells with the learned potential PET-MAD, 64 runs (168 atoms): 2,163 to 6,279 s each on 4 vCPUs (AMD EPYC, Intel Xeon).", "r²SCAN relaxation, 128 runs (168 atoms): 108 to 1,215 s each on 16 vCPUs (AMD EPYC, Intel Xeon).", "HSE06 single point, 4 runs (168 atoms): 489 to 774 s each on 16 vCPUs (AMD EPYC)."]}